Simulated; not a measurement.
{"formula": "Zn2InTaN4", "space_group": "Pmn2_1", "property": "Seebeck coefficient against doping and temperature", "of": {"carriers": "holes"}, "method": {"name": "Boltzmann equation at a constant relaxation time, on r²SCAN's bands with spin–orbit coupling", "program": "The DFT code and BoltzTraP2 26.3.1", "known_error": "In our only tests with gaps over 1 eV in r²SCAN, on three oxides and TiCoSb, whose gaps reach 2.2 eV, it fell short of all 14 measured coefficients, typically by a third."}, "notes": ["BoltzTraP2 interpolated the bands from 117 k-points that symmetry leaves distinct, and misses further points near the edges by about 1 meV.", "Each mass is that of one parabolic band with as many holes and the same conductivity or Seebeck coefficient.", "The values without an axis are for grains of all orientations side by side.", "While one sign of carrier conducts, the coefficient depends on how the relaxation time changes with energy, and not on its length. The second set of values has scattering in proportion to the density of states, which in doped crystals missed measurements by more, nearly always falling short, and sometimes had the wrong sign.", "Doping only moves the Fermi level in the static crystal's bands, which is crude at 10²¹ per cm³. Phonon drag and polarons are left out, and whether the crystal can be so doped or so heated isn't calculated.", "The remaining notes are on the crystal's structure and ground state.", "The gap in r²SCAN is typically 20 to 30% too narrow, by our tests."], "caution": "Some of these results are doubtful; see the notes after them.", "values": {"net_doping_per_cm3": [1e+18, 1e+19, 1e+20, 1e+21], "seebeck_coefficient_microvolt_per_K": {"300 K": [540, 344, 167, 84], "600 K": [673, 476, 286, 134], "900 K": [752, 554, 359, 182]}, "seebeck_coefficient_with_scattering_by_density_of_states_microvolt_per_K": {"300 K": [472, 276, 99, -1], "600 K": [574, 377, 185, 30], "900 K": [649, 451, 255, 79]}, "seebeck_coefficient_by_axis_microvolt_per_K": {"a": {"300 K": [533, 338, 164, 114], "600 K": [691, 494, 306, 156], "900 K": [767, 569, 374, 192]}, "b": {"300 K": [546, 350, 172, 59], "600 K": [658, 461, 269, 104], "900 K": [726, 528, 332, 150]}, "c": {"300 K": [541, 345, 166, 69], "600 K": [667, 470, 279, 132], "900 K": [759, 561, 367, 197]}}, "conductivity_over_relaxation_time_1e18_per_ohm_m_s": {"300 K": [0.018, 0.18, 1.7, 12], "600 K": [0.013, 0.13, 1.2, 9.2], "900 K": [0.0086, 0.086, 0.84, 6.9]}, "conductivity_over_relaxation_time_by_axis_1e18_per_ohm_m_s": {"a": {"300 K": [0.02, 0.2, 1.8, 15], "600 K": [0.015, 0.15, 1.4, 12], "900 K": [0.011, 0.11, 1.1, 9.3]}, "b": {"300 K": [0.018, 0.18, 1.8, 12], "600 K": [0.013, 0.13, 1.2, 8.2], "900 K": [0.0077, 0.077, 0.75, 5.6]}, "c": {"300 K": [0.016, 0.16, 1.5, 9.2], "600 K": [0.011, 0.11, 1.0, 7.2], "900 K": [0.0072, 0.071, 0.7, 5.7]}}, "fermi_level_below_the_valence_band_top_eV": {"300 K": [-0.1, -0.04, 0.04, 0.17], "600 K": [-0.27, -0.15, -0.02, 0.13], "900 K": [-0.48, -0.3, -0.12, 0.07]}, "conductivity_mass_in_electron_masses": {"300 K": [1.6, 1.6, 1.7, 2.4], "600 K": [2.2, 2.2, 2.3, 3.1], "900 K": [3.3, 3.3, 3.4, 4.1]}, "seebeck_mass_in_electron_masses": {"300 K": [1.4, 1.4, 1.5, 3.0], "600 K": [2.0, 2.0, 2.1, 2.6], "900 K": [2.5, 2.5, 2.5, 2.7]}, "highest_power_factor_over_relaxation_time_1e10_W_per_m_K2_s": {"300 K": 8.5, "600 K": 17, "900 K": 23}, "doping_at_that_power_factor_per_cm3": {"300 K": 1e+21, "600 K": 8e+20, "900 K": 1e+21}, "seebeck_coefficient_at_that_power_factor_microvolt_per_K": {"300 K": 86, "600 K": 147, "900 K": 182}, "with_a_coefficient_of_at_least_100_microvolt_per_K": {"highest_power_factor_over_relaxation_time_1e10_W_per_m_K2_s": {"300 K": 7.2}, "doping_at_that_power_factor_per_cm3": {"300 K": 5e+20}, "seebeck_coefficient_at_that_power_factor_microvolt_per_K": {"300 K": 100}}, "gap_of_these_bands_eV": 2.14}, "structure": {"cell": {"a": 6.777, "b": 5.769, "c": 5.419}, "sites": [["Zn", "4b", 0.249, 0.1678, 0], ["In", "2a", 0, 0.3282, 0.4992], ["Ta", "2a", 0, 0.6768, 0.0015], ["N", "2a", 0, 0.3522, 0.8986], ["N", "2a", 0, 0.6815, 0.3596], ["N", "4b", 0.2342, 0.8355, 0.8777]], "relaxed_in": "r²SCAN", "starting_structure": "a calculated one from the Alexandria database"}, "ground_state": {"method": "r²SCAN", "program": "dft", "energy_above_hull_meV_per_atom": 0, "magnetic_order": "none"}, "notes_on_the_results": {"notes": ["The bands have a gap of 2.14 eV, against a gap of 2.14 eV without spin–orbit coupling.", "Within 0.3 eV of their top, the valence bands have maxima at the zone-boundary point k = (0, 0.5, 0) (one valley), at a point near k = (0, 0, 0.31) (2 valleys, 0.15 eV lower), at the zone-boundary point k = (0, 0, 0.5) (one valley, in one spin–orbit branch, 0.27 eV lower) and at a point near k = (0.5, 0.17, 0.25) (4 valleys, in one spin–orbit branch, 0.28 eV lower). Here k is in the reciprocal axes of the conventional cell. Valleys with a barrier of under 15 meV between them count as one. Where the coupling parts the spins, a valley that is named for a point may lie beside it.", "The highest power factor is sought among the dopings of 10¹⁷ to 10²¹ per cm³ that give the coefficient the carriers' own sign, and leave the Fermi level within 0.5 eV of the gap. At 900 K it is still rising at one of those limits. At 300 K its coefficient is under 100 μV/K in size, so the carriers' own conduction of heat would leave a poor thermoelectric."]}, "run_times": {"this_property": ["r²SCAN+SOC single point with band energies, 3 runs (16 atoms, 48 k-points): from 13 s (bands at 25 k-points) to 37 s (bands at 83 k-points) on 16 vCPUs (AMD EPYC), summing to 76 s.", "BoltzTraP2, band interpolation and Boltzmann transport (16 atoms, 22 bands, 117 irreducible k-points): 7 s on 4 vCPUs (AMD EPYC).", "BoltzTraP2, band interpolation and search for valleys (16 atoms, 22 bands, 117 irreducible k-points): 3 s on 4 vCPUs (AMD EPYC).", "Together these used 21 vCPU-minutes."]}}